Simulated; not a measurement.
{"formula": "MnCu5Au4", "space_group": "C2/m", "property": "electric field gradients and quadrupole couplings", "method": {"name": "r²SCAN", "program": "dft", "known_error": "These runs use the DFT code's usual PAW data, as the ground state did."}, "notes": ["The gradients are for atoms at rest. Vzz is the tensor's principal value of largest size. A coupling is the size of eQVzz/h, for the isotope's tabulated quadrupole moment Q (Stone, IAEA, INDC(NDS)-0833, 2021). A site's number counts its element's sites in the structure's order.", "Spin–orbit coupling is left out, which can move the gradients at and beside Au. In our tests it moved some heavy elements' by next to nothing, and Bi's in Bi₂Se₃ by over half.", "The gradients are those of the magnetic state, whose order, uneven filling of the orbitals or slight distortion can give a site a gradient or an asymmetry that the structure's symmetry forbids. Where it makes a site's atoms differ, the largest is given. An NQR line leaves out the hyperfine field of that order, which would split it.", "The remaining notes are on the crystal's structure and ground state.", "r²SCAN can give a metal moments that are too large, or that the real one lacks, and can choose the wrong order."], "caution": "Some of these results are doubtful; see the notes after them.", "values": {"sites": {"Mn": {"Vzz_1e21_V_per_m2": 2.05, "asymmetry": 0.67, "isotope": "55Mn", "quadrupole_coupling_size_MHz": 16.3, "highest_NQR_line_MHz": 4.57}, "Cu1": {"Vzz_1e21_V_per_m2": 2.73, "asymmetry": 0.19, "isotope": "63Cu", "quadrupole_coupling_size_MHz": 14.5, "highest_NQR_line_MHz": 7.3}, "Cu2": {"Vzz_1e21_V_per_m2": -0.96, "asymmetry": 0.92, "isotope": "63Cu", "quadrupole_coupling_size_MHz": 5.12, "highest_NQR_line_MHz": 2.9}, "Cu3": {"Vzz_1e21_V_per_m2": -1.48, "asymmetry": 0.85, "isotope": "63Cu", "quadrupole_coupling_size_MHz": 7.89, "highest_NQR_line_MHz": 4.4}, "Au1": {"Vzz_1e21_V_per_m2": 4.24, "asymmetry": 0.47, "Vzz_axis": "at 48° to its shortest bond (to Cu)", "isotope": "197Au", "quadrupole_coupling_size_MHz": 56.0, "highest_NQR_line_MHz": 29.0}, "Au2": {"Vzz_1e21_V_per_m2": 2.99, "asymmetry": 0.3, "Vzz_axis": "at 41° to its shortest bond (to Cu)", "isotope": "197Au", "quadrupole_coupling_size_MHz": 39.6, "highest_NQR_line_MHz": 20.1}}}, "structure": {"cell": {"a": 13.995, "b": 3.92, "c": 5.412, "beta": 105.06}, "sites": [["Mn", "2a", 0, 0, 0], ["Cu", "2c", 0, 0, 0.5], ["Cu", "4i", 0.1968, 0, 0.6068], ["Cu", "4i", 0.4013, 0, 0.1971], ["Au", "4i", 0.2006, 0, 0.1076], ["Au", "4i", 0.4033, 0, 0.6809]], "relaxed_in": "r²SCAN", "starting_structure": "a calculated one from the Alexandria database"}, "ground_state": {"method": "r²SCAN", "program": "dft", "energy_above_hull_meV_per_atom": 38, "magnetic_order": "antiferromagnetic"}, "notes_on_the_results": {"notes": ["At Au1, a coarser mesh of k-points changes the gradient by 6%.", "At Au2, a coarser mesh of k-points changes the gradient by 9%.", "By Löwdin's projections in the DFT code, Au1's d orbitals hold 9.74 electrons, and dxy + dx²−y² − (dxz + dyz)/2 − dz² is 0.00, with z along the axis of Vzz; Au2's d orbitals hold 9.73 electrons, and dxy + dx²−y² − (dxz + dyz)/2 − dz² is 0.00, with z along the axis of Vzz. These counts move charge from anions to cations, so they compare only between sites with like neighbours, and to about 0.03 electron. A positive imbalance makes Vzz more positive, but uneven p orbitals, which aren't counted, often outweigh it.", "The gradient at Au1 and Au2 is less sure than the known error says. Those of linear gold(I) were 11 to 38% too small, and those of square-planar gold(III) up to 1.9 mm/s off, most of all where the measured one is near zero.", "At Mn, Cu1, Cu2 and Cu3, a coarser mesh of k-points may change the gradient by up to a quarter, or by 0.04 × 10²¹ V/m² where it is small.", "Where the asymmetry is near 1, Vzz's sign and axis say little."]}, "run_times": {"this_property": ["r²SCAN single point with electric field gradients (20 atoms, 750 k-points, spin-polarised): 9.1 min on 16 vCPUs (Intel Xeon).", "r²SCAN single point with electric field gradients on a coarser k-mesh as a check (20 atoms, 400 k-points, spin-polarised): 4.0 min on 16 vCPUs (Intel Xeon).", "r²SCAN single point (20 atoms, 400 k-points, spin-polarised): 1.8 min on 16 vCPUs (AMD EPYC).", "Together these used 4.0 vCPU-hours."]}}